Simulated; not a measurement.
{"material": "amorphous Al₆₁La₂₈Zr₁₁ oxide", "family": "amorphous high-κ oxides", "design": {"base": "Al", "second": "La", "second_percent": 28, "third": "Zr", "third_percent": 11, "fourth": null, "fourth_percent": 0, "nitrogen": 0}, "nominal_atomic_percent": {"Al": 23.87, "La": 10.96, "O": 60.86, "Zr": 4.31}, "method": "One cell of this glass, which learned potentials quenched from the melt and DFT then relaxed. One cell's values scatter about the glass's. Springs kept the hot anions from pairing. So fast a quench leaves more disorder than a real glass has, and the composition may really crystallise or unmix. VASP then calculated the cells in r²SCAN+rVV10 at one k-point, without spin. A cell counts as relaxed if no force is over 0.15 eV/Å. A learned potential proposes how the ions follow a strain or a field, and directions in which it slides are pinned. That can leave one cell's modulus a fifth too high. The moduli are Voigt's averages, an upper bound. Neighbours are counted within 1.32 times the cation's usual distance to its three nearest anions, and their means are over the cations. The mean bond length averages each kind of bond's median. The formation energy is from the elements' crystals and molecules, whose runs had their own cutoff and k-meshes, with no correction. The electrons' responses are plain r²SCAN's. The spectrum is of independent electrons on a finer mesh, with the empty bands raised by HSE06's shift. Tauc's line is fitted where α is 30,000 to 200,000 per cm, and no gap is given where it ends well below the cells' lowest transitions. The index is at 633 nm, from ε∞ in a finite field, with that spectrum's dispersion.", "check_against_measurements": {"summary": "Against measurements on dense films and bulk glasses of oxides and oxynitrides, this method's mean error, and its root-mean-square error in a change, were: density 1% low and 5% (45 cases); Young's modulus 18% low and 21% (29 cases); index 1% high and 3% (34 cases); dielectric constant κ 3% low and 37% (76 cases); Tauc gap 13% low and 23% (31 cases, and 1 with no value). Over amorphous materials of all sorts, they were 1% high and 2% for 50 bond lengths, and 1% high and 13% for 53 coordination numbers. No formation energy or thermal conductivity was compared.", "properties": {"density": {"bar": "met", "least_change_taken_as_resolved": "12%"}, "Young's modulus": {"bar": "missed, with an error in a change of 21% (23% among films), against a bar of 11% and 64% for predicting no change", "least_change_taken_as_resolved": "26%"}, "refractive index": {"bar": "missed, with an error in a change of 4.1% among films, against a bar of 3.5% and 19% for predicting no change", "least_change_taken_as_resolved": "7%"}, "dielectric constant κ": {"bar": "missed, with an error in a change of 37% (45% among films), against a bar of 15% and 90% for predicting no change", "least_change_taken_as_resolved": "57%"}, "Tauc gap": {"bar": "missed, with an error in a change of 23%, against a bar of 9% and 39% for predicting no change", "least_change_taken_as_resolved": "26%"}, "mean bond length": {"bar": "missed, with an error in a change of 2.7% among films, against a bar of 2% and 22% for predicting no change", "least_change_taken_as_resolved": "4%"}, "mean coordination number": {"bar": "missed, with an error in a change of 13% (15% among films), against a bar of 10% and 69% for predicting no change", "least_change_taken_as_resolved": "17%"}}}, "atoms_in_the_cell": {"Al": 23, "La": 11, "O": 61, "Zr": 5}, "density_g_per_cm3": 4.554, "youngs_modulus_gpa": 120.187, "mean_coordination": 5.41, "mean_bond_length_angstrom": 2.105, "formation_energy_ev_per_atom": -3.455, "static_dielectric_constant": 14.005, "refractive_index": 1.862, "tauc_gap_ev": 5.727, "bulk_modulus_gpa": 97.282, "shear_modulus_gpa": 46.437, "electronic_dielectric_constant": 3.388, "hse06_gap_between_levels_at_gamma_ev": 5.511, "failures": [], "structure_from_the_learned_potential": {"cubic_cell_side_angstrom": 10.916, "positions_angstrom": {"Al": [[4.423, 1.464, 8.235], [8.21, 9.999, 8.588], [2.217, 0.182, 6.742], [8.239, 6.671, 8.645], [2.518, 8.435, 7.07], [4.018, 0.211, 2.058], [7.896, 3.435, 1.889], [2.563, 4.58, 0.174], [8.504, 3.905, 9.937], [1.379, 2.423, 9.062], [10.026, 3.64, 7.293], [3.476, 6.796, 9.806], [9.184, 6.192, 2.614], [10.246, 8.261, 7.289], [2.427, 2.212, 1.349], [7.789, 9.313, 5.591], [10.806, 3.908, 1.254], [10.328, 0.552, 7.704], [3.669, 7.919, 1.339], [8.383, 5.546, 5.808], [6.271, 3.98, 4.356], [6.711, 6.929, 3.541], [0.665, 6.818, 1.642]], "La": [[3.671, 5.048, 3.174], [10.065, 0.774, 1.13], [1.808, 9.847, 10.291], [4.343, 8.648, 4.398], [8.606, 8.583, 0.515], [0.566, 2.065, 4.453], [7.363, 1.836, 6.616], [6.033, 5.599, 0.48], [4.979, 5.544, 6.899], [5.298, 8.982, 8.579], [0.399, 9.302, 4.407]], "O": [[0.879, 7.682, 6.585], [6.748, 8.496, 4.417], [5.082, 10.883, 3.781], [7.239, 3.247, 0.176], [2.777, 9.947, 8.005], [2.764, 0.58, 0.732], [0.353, 1.011, 9.143], [3.584, 3.636, 1.288], [2.204, 7.565, 8.743], [10.85, 6.794, 3.346], [4.005, 8.411, 10.55], [2.469, 1.439, 5.525], [9.964, 6.803, 1.052], [4.968, 1.025, 6.613], [8.005, 0.028, 4.945], [10.625, 9.701, 0.329], [4.548, 3.706, 4.975], [3.677, 9.425, 2.261], [5.078, 6.421, 9.112], [1.862, 7.934, 1.204], [2.523, 9.576, 5.567], [7.692, 8.262, 9.213], [8.326, 6.234, 4.202], [10.016, 6.822, 8.344], [7.965, 5.603, 10.009], [0.086, 0.176, 3.266], [5.616, 0.771, 1.367], [2.701, 1.718, 8.114], [0.714, 2.523, 1.987], [7.571, 6.831, 1.948], [8.619, 0.749, 8.1], [7.088, 9.702, 7.176], [2.539, 5.242, 9.449], [9.863, 3.305, 10.849], [2.254, 5.452, 6.62], [10.102, 2.131, 6.474], [1.838, 2.98, 10.642], [4.17, 7.753, 6.764], [1.552, 4.275, 4.083], [6.515, 4.283, 2.6], [5.701, 2.534, 8.832], [7.483, 6.356, 7.097], [9.371, 8.547, 5.801], [5.674, 5.878, 4.595], [0.471, 10.821, 6.428], [6.385, 2.149, 4.283], [7.552, 10.679, 10.172], [8.578, 3.643, 8.233], [4.855, 0.225, 9.449], [1.155, 5.161, 1.184], [5.018, 7.138, 2.397], [8.318, 1.855, 2.373], [3.235, 1.634, 2.94], [9.369, 4.427, 2.263], [8.293, 10.162, 2.105], [0.531, 3.847, 8.313], [10.133, 5.073, 6.164], [3.631, 6.087, 0.576], [2.526, 6.908, 4.127], [7.438, 4.071, 5.669], [9.962, 9.619, 8.327]], "Zr": [[1.1, 5.86, 8.134], [7.096, 0.412, 3.191], [1.034, 5.889, 4.956], [4.321, 1.65, 4.744], [6.273, 1.257, 10.461]]}}, "structure_relaxed_by_dft": {"cubic_cell_side_angstrom": 10.93, "positions_angstrom": {"Al": [[4.429, 1.462, 8.251], [8.223, 10.012, 8.603], [2.209, 0.193, 6.751], [8.239, 6.671, 8.658], [2.518, 8.453, 7.079], [4.028, 0.217, 2.069], [7.912, 3.434, 1.899], [2.561, 4.593, 0.179], [8.517, 3.907, 9.951], [1.382, 2.432, 9.076], [10.045, 3.652, 7.299], [3.483, 6.802, 9.817], [9.189, 6.205, 2.618], [10.253, 8.266, 7.293], [2.434, 2.221, 1.35], [7.788, 9.322, 5.598], [10.822, 3.92, 1.26], [10.338, 0.555, 7.715], [3.684, 7.922, 1.344], [8.393, 5.556, 5.809], [6.276, 3.983, 4.364], [6.711, 6.935, 3.534], [0.674, 6.834, 1.663]], "La": [[3.672, 5.039, 3.18], [10.088, 0.775, 1.146], [1.824, 9.848, 10.309], [4.341, 8.661, 4.393], [8.632, 8.593, 0.506], [0.558, 2.075, 4.462], [7.369, 1.835, 6.626], [6.03, 5.572, 0.474], [4.975, 5.553, 6.89], [5.306, 8.982, 8.575], [0.392, 9.319, 4.421]], "O": [[0.88, 7.702, 6.598], [6.744, 8.497, 4.431], [5.073, 10.901, 3.78], [7.263, 3.243, 0.185], [2.775, 9.971, 8.011], [2.768, 0.583, 0.739], [0.364, 1.012, 9.15], [3.601, 3.647, 1.278], [2.224, 7.586, 8.751], [10.859, 6.818, 3.365], [4.032, 8.411, 10.567], [2.462, 1.437, 5.523], [9.984, 6.819, 1.073], [4.967, 1.023, 6.625], [7.989, 0.028, 4.956], [10.651, 9.722, 0.332], [4.555, 3.707, 4.998], [3.691, 9.438, 2.25], [5.083, 6.407, 9.114], [1.877, 7.933, 1.186], [2.52, 9.591, 5.573], [7.704, 8.269, 9.231], [8.326, 6.243, 4.2], [10.021, 6.825, 8.349], [7.964, 5.604, 10.027], [0.092, 0.18, 3.272], [5.622, 0.77, 1.369], [2.709, 1.738, 8.119], [0.722, 2.539, 1.996], [7.571, 6.842, 1.938], [8.628, 0.751, 8.106], [7.098, 9.709, 7.192], [2.525, 5.266, 9.476], [9.884, 3.318, 10.863], [2.268, 5.484, 6.635], [10.116, 2.136, 6.484], [1.841, 2.99, 10.658], [4.176, 7.787, 6.766], [1.554, 4.281, 4.114], [6.529, 4.285, 2.606], [5.713, 2.529, 8.849], [7.491, 6.357, 7.104], [9.377, 8.558, 5.803], [5.686, 5.87, 4.592], [0.466, 10.84, 6.433], [6.38, 2.156, 4.275], [7.583, 10.697, 10.193], [8.599, 3.654, 8.245], [4.877, 0.212, 9.45], [1.161, 5.172, 1.203], [5.016, 7.138, 2.421], [8.339, 1.855, 2.391], [3.248, 1.657, 2.94], [9.381, 4.436, 2.268], [8.293, 10.161, 2.105], [0.546, 3.853, 8.312], [10.145, 5.078, 6.159], [3.647, 6.094, 0.577], [2.527, 6.918, 4.12], [7.458, 4.071, 5.667], [9.973, 9.63, 8.329]], "Zr": [[1.1, 5.877, 8.151], [7.098, 0.414, 3.19], [1.034, 5.908, 4.97], [4.321, 1.649, 4.752], [6.288, 1.251, 10.476]]}}, "run_times": ["melt and quench on the learned potential PET-MAD-S 1.6 (with VASP's single points, to correct its pressure), 6 runs (97 to 102 atoms): 5,847 to 7,440 s each on 4 vCPUs (AMD EPYC).", "r²SCAN+rVV10 relaxation in VASP, 6 runs (97 to 102 atoms): 411 to 1,992 s each on 16 vCPUs (AMD EPYC, Intel Xeon).", "r²SCAN response to a field in VASP, 4 runs (97 to 102 atoms): 988 to 3,258 s each on 16 vCPUs (AMD EPYC, Intel Xeon).", "r²SCAN+rVV10 force constants in VASP, 4 runs (97 to 102 atoms): 850 to 1,097 s each on 16 vCPUs (AMD EPYC, Intel Xeon).", "r²SCAN+rVV10 elastic constants in VASP, 6 runs (97 to 102 atoms): 758 to 1,566 s each on 16 vCPUs (AMD EPYC, Intel Xeon).", "HSE06 levels in VASP, 4 runs (97 to 102 atoms): 271 to 574 s each on 16 vCPUs (AMD EPYC).", "r²SCAN optical spectrum in VASP, 4 runs (97 to 102 atoms): 503 to 1,122 s each on 16 vCPUs (AMD EPYC, Intel Xeon)."]}